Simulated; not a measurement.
{"formula": "NaCuF5", "space_group": "C2/c", "property": "magnetic ground state among collinear orders", "method": {"name": "r²SCAN", "program": "dft", "known_error": "On insulators without a U in our tests, it told rightly whether a magnet has a net moment or is an antiferromagnet in 124 of 135, missed measured ordered moments by 0.4 μB on average, and gave an order to 9 of 22 that really have none. Its competing phases and elements may have used any of our builds. Put on one zero, their energies agreed within 0.13 meV per atom in nine of ten, but about one magnetic run in fifty ended in another state."}, "notes": ["The moments are spins alone, and a site's is that within a sphere whose radius is about 0.4 of its atom's shortest bond."], "caution": "Some of these results are doubtful; see the notes after them.", "structure": {"cell": {"a": 8.756, "b": 6.063, "c": 7.594, "beta": 115.1}, "sites": [["Na", "4e", 0, 0.4663, 0.25], ["Cu", "4a", 0, 0, 0], ["F", "4e", 0, 0.0501, 0.25], ["F", "8f", 0.0456, 0.284, -0.0031], ["F", "8f", 0.2154, 0.0625, 0.6136]], "relaxed_in": "r²SCAN", "starting_structure": "a calculated one from the Alexandria database"}, "values": {"magnetic_order": "antiferromagnetic", "kind_of_order_is_decided_in_this_method": true, "net_moment_μB_per_formula_unit": 0.0, "site_moments_μB": {"Cu": [0.41, -0.41]}, "list_of_orders": [{"order": "spins opposed in all of the Cu–Cu pairs at 3.82 Å, half at 5.32 Å and half at 5.37 Å", "energy_meV_per_magnetic_atom": -37}, {"order": "spins opposed in all of the Cu–Cu pairs at 3.82 Å, all at 5.32 Å and none at 5.37 Å", "energy_meV_per_magnetic_atom": -37}, {"order": "the ground state's order (spins opposed in all of the Cu–Cu pairs at 3.82 Å, none at 5.32 Å and all at 5.37 Å)", "energy_meV_per_magnetic_atom": -37}, {"order": "no moments", "energy_meV_per_magnetic_atom": 0}]}, "ground_state": {"method": "r²SCAN", "program": "dft", "energy_above_hull_meV_per_atom": 30}, "notes_on_the_results": {"notes": ["By their coarse meshes of k-points, the list's energies can be several meV off.", "Spins are opposed in all of the Cu–Cu pairs at 3.80 Å and in none at 5.33 Å. The spins form alternating (001) layers, 3.4 Å apart. The pairs that F bridges at over 140° are Cu–F–Cu at 3.80 Å (162°), all opposed.", "This is the lowest state found from 13 collinear starts. The list's distances and energies, per Cu, are from rougher runs with fewer k-points, on the structure relaxed from parallel spins. With the two compared states relaxed and with the full k-points, this state lies 43 meV per Cu below the state without moments. The order that is lowest in the list has no final run to set against this one, so the pattern of the opposed spins is in doubt. In the list, the state at 0 is a metal.", "Without a U, the gap in r²SCAN of a compound with moments on an open d shell can be several times too narrow."]}}